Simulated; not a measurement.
{"formula": "Na2Li2SeS", "space_group": "P4mm", "property": "band gap", "method": {"name": "HSE06, without phonons or spin–orbit coupling, but for the values that name the coupling", "program": "dft", "known_error": "In our tests on 150 semiconductors to which it gave 1 to 4 eV, HSE06 missed the measured gap by 0.3 eV on average, and was up to about 1 eV too narrow in ionic ones."}, "notes": ["In our tests on 16 gaps under 4 eV, HSE06 with the coupling was 0.2 eV narrower than measured on average, and it can be 1 eV narrower in an ionic crystal."], "values": {"band_gap_eV": 3.71, "gap_type": "direct", "valence_top_at": "Γ", "conduction_bottom_at": "Γ", "least_direct_gap_eV": 3.71, "band_gap_with_spin_orbit_eV": 3.62}, "structure": {"cell": {"a": 4.103, "c": 6.654}, "sites": [["Na", "1a", 0, 0, 0], ["Na", "1b", 0.5, 0.5, 0.2984], ["Li", "2c", 0.5, 0, 0.6632], ["Se", "1a", 0, 0, 0.4345], ["S", "1b", 0.5, 0.5, 0.872]], "relaxed_in": "r²SCAN", "starting_structure": "a calculated one from the Open Quantum Materials Database"}, "ground_state": {"method": "r²SCAN", "program": "dft", "energy_above_hull_meV_per_atom": 13, "band_gap_eV": 3.44, "magnetic_order": "none"}, "notes_on_the_results": {"notes": ["The gap with spin–orbit coupling is HSE06's, less the 0.09 eV that the coupling takes from the gap in r²SCAN on this structure."]}, "run_times": {"this_property": ["HSE06 single point with band energies (6 atoms, 75 k-points, bands at 3 k-points): 6 s on 16 vCPUs (Intel Xeon).", "r²SCAN+SOC single point with band energies (6 atoms, 96 k-points, with a search for the band edges over many further k-points): 9 s on 16 vCPUs (Intel Xeon).", "Together these used 4.0 vCPU-minutes.", "Of these, the runs added for a study of the band edges with spin–orbit coupling (methods run: r²SCAN+SOC) used 2.4 vCPU-minutes.", "A calculation may also rest on runs that weren't added for it."]}}